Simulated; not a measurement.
{"step": "NH3* → NH2* + H*", "covered_by": "Br*, 4 in the cell, or 3.6 a nm²", "face": "Mo(110)", "about": "Part of a network of reactions for the thermal atomic layer deposition of Mo on itself. The slab was cut from the crystal at rev-vdW-DF2's lattice (a = 3.149 Å), and is 6.7 Å thick, with its lowest 50% of atoms held. In rev-vdW-DF2's tests of this slab with Cl, CO and an adatom, a finer k-mesh than the energies' moved an energy of adsorption by up to 0.03 eV (1.5%), a wider cell (where the site was the same) by 0.02 eV (0.8%), and more held layers by 0.02 eV (0.9%), where the percentages are of those energies' mean size. ", "method": "Plane-wave PAW DFT in our DFT code. rev-vdW-DF2 made the structures and vibrations, from starts that learned potentials proposed, and r²SCAN+rVV10, optB88-vdW and RPBE are single points on those structures. optB88-vdW is close kin to rev-vdW-DF2, so their agreement shows little. RPBE has no dispersion, so it binds large fragments too weakly, to the slab and to each other. A star marks what is adsorbed. Energies are electronic, with no zero-point energy unless they say so. PET-MAD ran with D3 dispersion. The slab is Mo64, with its lowest 32 atoms held, in a cell of 1.12 nm² by 22.5 Å, with a dipole correction. Its k-mesh is 2×2 shifted for structures and 3×3 for energies, which are extrapolated from a Gaussian smearing of 0.2 eV. Each energy had a search for lower electronic states. rev-vdW-DF2's also tested for a magnet, and the other methods have spin only where it found one. In a bond or a structure the slab's atoms are marked (s) and the layer's (l), and z is from the slab's highest atom under the layer alone. Atoms count as bonded within 1.22 times the sum of their covalent radii plus 0.1 Å, and hollows of different stacking aren't told apart. Wavenumbers are with the slab held still, so by the reduced mass the stretch of a bond to one of its atoms is too low, by up to about half where that atom is much the lighter. The layer is held still too, so the stretch of a heavy atom's bond to one of its light atoms can be several times too low. The layer's copies are spectators, and whatever the equation names is added to them. Every structure has that same count, which stay whole on the slab but are arranged anew, and its energy is taken against the layer alone, as its own search arranged it, which needn't be the lowest way. What is added can squeeze the spectators into the rest of a small cell, which can cost more than on a wide face at this coverage. Only a metal atom that is added, bare or in a complex, may bond to spectators, and not if one of its ligands is their like. Any other bond to one counts as another species, and so as another step. Whether such a layer would form, or last at a process's temperature, isn't tested here. Each reactant and product is at its lowest found, in a cell of its own with the whole layer.", "the_layer_alone_in_rev-vdW-DF2": {"copies_by_their_bonds": {"Br to 3 Mo": 4}}, "search": "The learned potential PET-MAD began 18 scans and 40 guesses with the bonds half made, tried tops in 96 further arrangements of the spectators, and refined the lowest. DFT tried 3 of its lowest paths, and a lower one may exist. Moves between sites, of the spectators too, are taken to be faster than the step.", "known_errors": ["Against 15 barriers of small molecules on Ru, Rh, Ir and NiAl, derived from measurements (three are those of functionals that match molecular beams, one of them RPBE), the mean absolute error was 0.41 eV (46% of the mean size) in rev-vdW-DF2, 0.50 (55%) in r²SCAN+rVV10, 0.35 (39%) in optB88-vdW and 0.16 (18%) in RPBE. On average rev-vdW-DF2 put the 7 from the gas 0.56 eV (77%) too low, the 5 splittings on the surface 0.29 eV (31%) too low and the 3 recombinations 0.28 eV (22%) too high. In rev-vdW-DF2, 29 differences between them of over 0.2 eV (0.87 on average) were 58% off, and 86% had the right sign. So rev-vdW-DF2 missed our pass mark (0.2 eV and 25%, with differences under 50% off and 85% right in sign). RPBE met it. Trends between faces are barely tested. No measured case had a halogen, a precursor or a large ligand, or was on Mo or a silicide.", "That check is of clean faces. Among spectators only two values were checked, water's binding among O on Ru and CO's barrier to burning among O on Rh (with 0.44 of a layer, against the measured 0.5), and the mean absolute error was 0.18 eV (20% of the mean size) in rev-vdW-DF2, 0.33 (37%) in r²SCAN+rVV10, 0.18 (21%) in optB88-vdW and 0.27 (30%) in RPBE. These are too few for a pass.", "A lower arrangement may exist. A fragment that is no step's reactant has seldom had such a start.", "Of 161 random states and tops on covered faces, a search twice as long from another seed found one lower by over 0.1 eV for 29 (18%), by 1.12 eV at most, and only a higher one for 25. It found one for 1 of the 2 that had none.", "In 14 random cases with no spin in the narrower cells, VASP's r²SCAN+rVV10 gave the saddles' heights over their two ends within 0.008 eV of this program's on average (1.0% of their mean size), and 0.04 eV at worst."], "outcome": "The top is a saddle that was converged on DFT's forces, with a negative curvature along its mode. DFT relaxations from its two sides gave the structures before and after it. Those could stop at 0.05 eV/Å, so either may be a shelf and no true minimum.", "top_above_the_reactants_eV": {"covered": {"rev-vdW-DF2": 0.72, "r²SCAN+rVV10": 0.75, "optB88-vdW": 0.78, "RPBE": 0.86, "range": "0.14 eV, 18% of their mean size (0.06 eV without RPBE)"}, "clean": {"rev-vdW-DF2": 0.76, "r²SCAN+rVV10": 0.78, "optB88-vdW": 0.82, "RPBE": 0.92}}, "top_above_the_free_molecule_eV": {"covered": {"rev-vdW-DF2": -0.37, "r²SCAN+rVV10": -0.43, "optB88-vdW": -0.33, "RPBE": 0.32, "range": "0.75 eV, 207% of their mean size (0.10 eV without RPBE)", "signs": "differ, but only by RPBE's"}, "clean": {"rev-vdW-DF2": -0.35, "r²SCAN+rVV10": -0.44, "optB88-vdW": -0.3, "RPBE": 0.26}}, "top_above_the_products_eV": {"covered": {"rev-vdW-DF2": 1.51, "r²SCAN+rVV10": 1.61, "optB88-vdW": 1.55, "RPBE": 1.49, "range": "0.12 eV, 8% of their mean size (0.10 eV without RPBE)"}, "clean": {"rev-vdW-DF2": 1.59, "r²SCAN+rVV10": 1.68, "optB88-vdW": 1.64, "RPBE": 1.57}}, "reaction_energy_eV": {"covered": {"rev-vdW-DF2": -0.79, "r²SCAN+rVV10": -0.86, "optB88-vdW": -0.77, "RPBE": -0.63, "range": "0.23 eV, 30% of their mean size (0.09 eV without RPBE)", "signs": "agree"}, "clean": {"rev-vdW-DF2": -0.83, "r²SCAN+rVV10": -0.9, "optB88-vdW": -0.82, "RPBE": -0.65}}, "rise_of_the_top_from_the_clean_face_eV": {"rev-vdW-DF2": -0.01, "r²SCAN+rVV10": 0.0, "optB88-vdW": -0.03, "RPBE": 0.06, "range": "0.09 eV, of values near zero (0.03 eV without RPBE)", "signs": "too near zero to tell"}, "rates": {"about": "By transition-state theory, at kT/h over the highest in free energy of the top and the two sides, with no tunnelling, diffusion or count of equivalent paths. Where two fragments meet, a constant is per site, and is to be multiplied by both coverages. The adsorbate's atoms vibrate harmonically on a rigid slab, with imaginary modes and those under 50 cm⁻¹ raised to that, which understates the entropy of what is loosely bound. They leave out the layer's own vibrations and the entropy of its arrangements.", "°C": [200, 300, 400], "forward": {"rev-vdW-DF2_zero_point_change_to_the_top_eV": -0.18, "rev-vdW-DF2_prefactor_over_the_top_at_300_°C_per_s": "1.5e+12", "log10_rate_constant_per_s": {"rev-vdW-DF2": [6.4, 7.5, 8.2], "r²SCAN+rVV10": [6.1, 7.2, 8.0], "optB88-vdW": [5.8, 6.9, 7.7], "RPBE": [4.9, 6.2, 7.1], "range": [1.5, 1.3, 1.1], "range_without_RPBE": [0.6, 0.6, 0.5]}}, "backward": {"rev-vdW-DF2_zero_point_change_to_the_top_eV": -0.04, "rev-vdW-DF2_prefactor_over_the_top_at_300_°C_per_s": "1.4e+13", "log10_rate_constant_per_s": {"rev-vdW-DF2": [-2.6, 0.2, 2.2], "r²SCAN+rVV10": [-3.7, -0.7, 1.4], "optB88-vdW": [-3.0, -0.1, 1.9], "RPBE": [-2.4, 0.4, 2.3], "range": [1.3, 1.1, 0.9], "range_without_RPBE": [1.1, 0.9, 0.8]}}, "from_the_gas": {"about": "Of an ideal gas that is trapped at every collision, and then either leaves or takes this step, on 15 sites a nm². It assumes a free way to where the path begins, which may be a ready hole in the layer, so the real chance may be orders of magnitude lower.", "collisions_per_site_and_s_at_10_Pa": [20000.0, 18000.0, 16000.0], "log10_chance_per_collision_if_the_way_in_is_free": {"rev-vdW-DF2": [0.0, -0.1, -0.2], "r²SCAN+rVV10": [0.0, 0.0, -0.1], "optB88-vdW": [0.0, -0.1, -0.3], "RPBE": [-5.8, -5.3, -4.9], "range": [5.8, 5.3, 4.8], "range_without_RPBE": [0.0, 0.1, 0.2]}}}, "in_rev-vdW-DF2": {"apart": {"NH3*": "N to 1 Mo", "H*": "H to 3 Mo", "NH2*": "N to 2 Mo"}, "along_the_path": {"before": {"eV_against_the_top_on_the_structures_mesh": -0.68, "parting_N1–H3_Å": 1.02, "bonded": "N to 1 Mo"}, "top": {"eV_against_the_top_on_the_structures_mesh": 0.0, "parting_N1–H3_Å": 1.33, "bonded": "N to 2 Mo; H to 1 Mo"}, "after": {"eV_against_the_top_on_the_structures_mesh": -1.43, "parting_N1–H3_Å": 2.79, "bonded": "N to 2 Mo; H to 2 Mo"}}, "at_the_top": {"bonds_to_the_slab_Å": {"N1–Mo(s)": [2.24, 2.4], "H3–Mo(s)": [1.92]}, "own_bonds_Å": {"N1–H2": 1.03, "N1–H3": 1.33, "N1–H4": 1.03}, "bader_charge_e": -0.3, "bader_charges_e": {"N1": -1.12, "H2": 0.38, "H3": 0.07, "H4": 0.38}, "work_function_eV": {"the_layer_alone": 4.43, "with_it": 4.16}, "wavenumbers_cm-1": "1274i 169 239 389 440 571 817 1000 1430 1566 3280 3360", "to_the_nearest_spectators_Å": ["H2–Br(l) 2.85", "H4–Br(l) 3.43", "H3–Br(l) 3.59"], "structure_Å": "N1 0.00 0.00 1.85; H2 0.40 0.74 2.45; H3 -1.04 0.79 1.56; H4 -0.19 -0.81 2.45; Mo(s) -1.49 -0.20 -0.02; Mo(s) 1.27 -0.33 0.04; Br(l) 1.84 3.17 2.11; Br(l) -2.06 -3.67 2.10; Br(l) -3.65 3.20 2.10"}}, "doubts": ["The barrier to getting through the layer from the gas has no estimate here, and may be what limits this step."], "run_times": ["a search for a fragment's layers with the learned potential PET-MAD (78 atoms): 1,186 s on 16 vCPUs (AMD EPYC).", "anneals by molecular dynamics, and relaxations with a learned potential, and not DFT (68 atoms): 87 s on one shared H100.", "relaxations with a learned potential, and not DFT (68 atoms): 1 s on one shared H100.", "rev-vdW-DF2 relaxation of a slab in our DFT code, 4 runs (68 atoms): 43 to 48 s each on 16 vCPUs (AMD EPYC).", "rev-vdW-DF2 single point on a slab in our DFT code, with a search for lower electronic states, 3 runs (68 to 72 atoms): 23 to 229 s each on 16 vCPUs (AMD EPYC).", "a search for a fragment's poses with the learned potential PET-MAD (68 atoms): 48 s on 16 vCPUs (AMD EPYC).", "a search for a step's saddles with the learned potential PET-MAD, 2 runs (68 to 72 atoms): 505 to 575 s each on 16 vCPUs (AMD EPYC).", "a search for a fragment's poses among spectators with the learned potential PET-MAD (72 atoms): 152 s on 16 vCPUs (AMD EPYC).", "rev-vdW-DF2 search for a saddle and its ends in our DFT code, with the learned potential PET-MAD choosing the steps (72 atoms): 671 s on 16 vCPUs (AMD EPYC).", "r²SCAN+rVV10 single point on a slab in our DFT code, with a search for lower electronic states, 2 runs (68 to 72 atoms): 98 to 162 s each on 16 vCPUs (AMD EPYC).", "optB88-vdW single point on a slab in our DFT code, with a search for lower electronic states, 2 runs (68 to 72 atoms): 29 to 43 s each on 16 vCPUs (AMD EPYC).", "RPBE single point on a slab in our DFT code, with a search for lower electronic states, 2 runs (68 to 72 atoms): 28 to 52 s each on 16 vCPUs (AMD EPYC).", "rev-vdW-DF2 force constants of an adsorbate by finite differences in our DFT code (72 atoms): 604 s on 16 vCPUs (Intel Xeon)."]}